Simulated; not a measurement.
{"formula": "CaAs2O6", "space_group": "P6_3/mcm", "property": "effective masses", "method": {"name": "r²SCAN without spin–orbit coupling or phonons, as the bare bands' conductivity masses, averaged over each edge's carriers at 300 K", "program": "The DFT code and BoltzTraP2 26.3.1", "known_error": "We have no test on bands as narrow as its holes', whose masses depend strongly on the functional, and whose real carriers often hop as small polarons, while in our tests the electrons' masses of 12 semiconductors were 8% off HSE06's."}, "notes": ["A carrier's mass is the harmonic mean over directions.", "The distance to the next band is the least at one k-point, among the states within 0.1 eV of the edge.", "The remaining notes are on the crystal's structure and ground state.", "The gap in r²SCAN is typically 20 to 30% too narrow, by our tests."], "structure": {"cell": {"a": 4.831, "c": 10.293}, "sites": [["Ca", "2a", 0, 0, 0.25], ["As", "4d", "1/3", "2/3", 0], ["O", "12k", 0.3762, 0, 0.1]], "relaxed_in": "r²SCAN", "starting_structure": "a guess, made by putting other elements into another crystal's structure, and relaxing or resizing it with learned potentials"}, "values": {"electron_mass_mₑ": 0.52, "electron_masses_by_direction_mₑ": {"in the ab plane": 0.48, "along c": 0.64}, "electron_density_of_states_mass_mₑ": 0.51, "effective_density_of_conduction_states_at_300_K_per_cm3": 9.2e+18, "conduction_bottom_at": "Γ", "distance_to_the_next_conduction_band_eV": 0.68, "hole_mass_mₑ": 3.7, "hole_masses_by_direction_mₑ": {"in the ab plane": 13, "along c": 1.5}, "hole_density_of_states_mass_mₑ": 10, "effective_density_of_valence_states_at_300_K_per_cm3": 8.2e+20, "valence_top_at": "K", "distance_to_the_next_valence_band_eV": 0.01}, "ground_state": {"method": "r²SCAN", "program": "dft", "energy_above_hull_meV_per_atom": 6, "magnetic_order": "none"}, "notes_on_the_results": {"notes": ["The remaining notes are on the crystal's structure and ground state.", "The crystal lies 6 meV per atom above another structure of this formula, one from the Materials Project in space group P-31m."]}, "run_times": {"this_property": ["r²SCAN single point with band energies (18 atoms, 75 k-points, bands at 36 k-points): 12 s on 4 vCPUs (AMD EPYC).", "r²SCAN single point with band energies, 4 runs (18 atoms, 75 k-points): from 12 s (bands at 247 k-points) to 21 s (bands at 320 k-points) on 16 vCPUs (AMD EPYC), summing to 63 s.", "BoltzTraP2, band interpolation and Boltzmann transport (18 atoms, 9 bands, 432 irreducible k-points): 9 s on 4 vCPUs (AMD EPYC).", "Together these used 18 vCPU-minutes."]}}